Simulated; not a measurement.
{"formula": "C12H12Ag2N8Zn", "space_group": "P-42_1c", "property": "orbital make-up of the electronic states", "method": {"name": "r²SCAN+rVV10, with Löwdin's projections of the states", "program": "our DFT code", "known_error": "In our tests on 61 crystals, our DFT code and VASP agreed within 0.05 eV on a centre and 1 point on a share nine times in ten, but another choice of orbitals often changes a share by 10 to 60% of itself, and typically moves a centre by 0.1 eV, or by 0.3 for an early metal's d and 0.7 for a metal's p."}, "notes": ["Our DFT code projects the states on free atoms' orbitals, made orthogonal by Löwdin's method, and our own script averages over energy, so counts and shares are approximate.", "A shell's centre is the mean energy of the middle 80% of its filled states, over all its element's atoms, and its marks are the means around their 10% and 90% points. Its count includes its share of the bonds, so a formally empty shell has one too.", "In our tests against measurement (in arXiv:1505.05245 and arXiv:2007.11150), r²SCAN put the d states of Zn and Cd 1.6 to 3.2 eV too high.", "Energies are from the valence-band top, and states are counted down to −12 eV, or −17 for Zn 3d. A shell may have gaps between its marks, so its centre is a mean and needn't be a level. Weight in a distant band can pull a mark far out, and the centre too.", "The shares of the highest filled and the lowest empty state are means over any states that are degenerate with them. Those within 0.3 eV can differ, since a flatter band nearby can outweigh that state.", "The remaining notes are on the crystal's structure and ground state.", "The gap in r²SCAN+rVV10 is typically 20 to 30% too narrow, by our tests."], "caution": "Some of these results are doubtful; see the notes after them.", "values": {"filled_shells": {"Ag 4d": {"electrons_per_atom": 9.7, "centre_eV": -2.98, "lower_mark_eV": -4.6, "upper_mark_eV": -1.6}, "Zn 3d": {"electrons_per_atom": 9.9, "centre_eV": -5.34, "lower_mark_eV": -6.2, "upper_mark_eV": -2.9}, "C 2p": {"electrons_per_atom": 2.7, "centre_eV": -5.23, "lower_mark_eV": -9.9, "upper_mark_eV": -0.8}, "N 2p": {"electrons_per_atom": 3.7, "centre_eV": -4.87, "lower_mark_eV": -9.7, "upper_mark_eV": -1.7}, "H 1s": {"electrons_per_atom": 0.7, "centre_eV": -6.99, "lower_mark_eV": -10.1, "upper_mark_eV": -4.9}}, "shares_within_0.3_eV_of_the_valence_band_top_percent": {"Ag 4d": 50, "N 2p": 23, "C 2p": 9, "H 1s": 1, "the rest": 17}, "shares_within_0.3_eV_of_the_conduction_band_bottom_percent": {"C 2p": 24, "N 2p": 19, "H 1s": 4, "Ag 4d": 3, "the rest": 50}, "shares_of_the_highest_filled_state_percent": {"Ag 4d": 53, "N 2p": 24, "C 2p": 6, "H 1s": 1, "the rest": 16}, "shares_of_the_lowest_empty_state_percent": {"C 2p": 26, "N 2p": 22, "H 1s": 6, "Ag 4d": 2, "the rest": 44}}, "structure": {"cell": {"a": 11.285, "c": 5.966}, "sites": [["Ag", "4d", 0, 0.5, 0.1448], ["Zn", "2a", 0, 0, 0], ["C", "8e", 0.0163, 0.245, 0.8123], ["C", "8e", 0.1258, 0.8533, 0.656], ["C", "8e", 0.1218, 0.7427, 0.5613], ["N", "8e", -0.0381, 0.1397, 0.8149], ["N", "8e", 0.0311, 0.6807, 0.6614], ["H", "8e", 0.0724, 0.183, 0.3795], ["H", "8e", 0.091, 0.267, 0.9178], ["H", "8e", 0.1757, 0.7045, 0.4308]], "relaxed_in": "r²SCAN+rVV10", "starting_structure": "a measured one from the Crystallography Open Database"}, "ground_state": {"method": "r²SCAN+rVV10", "program": "our DFT code", "energy_above_hull_meV_per_atom": 181, "magnetic_order": "none"}, "notes_on_the_results": {"notes": ["What a shell has below the lowest energy that is counted, as in the 2s bands of N, O and F, is left out, so its count can be short. That limit may run through a band here, so the marks and centres of H 1s may depend on it.", "The rest of the states lies in shells that aren't named, such as most elements' outer s, or in no orbital, as between the atoms. At the conduction-band bottom it is so large that the named shells are a poor description. Most metals' empty p shells aren't projected on, so their neighbours' counts and shares take in part of that weight.", "The remaining notes are on the crystal's structure and ground state.", "The crystal's relaxation moved far from the starting structure.", "Its volume ends 6% smaller than in the measured structure from which it began."]}, "run_times": {"this_property": ["Our DFT code, r²SCAN+rVV10 single point with density of states (70 atoms, 45 k-points, 250-point k-mesh for the density of states): 2.8 min on 16 vCPUs (AMD EPYC)."]}}